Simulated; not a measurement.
{"formula": "Cr2V4O13", "space_group": "P2_1/c", "property": "magnetic ground state among collinear orders", "method": {"name": "r²SCAN+U (U = 1 eV on Cr and 1 eV on V)", "program": "dft", "known_error": "On oxides and halides with a U in our tests, it told rightly whether a magnet has a net moment or is an antiferromagnet in 158 of 184, missed measured ordered moments by 0.3 μB on average, and gave an order to 10 of 11 that really have none. Its competing phases and elements may have used any of our builds. Put on one zero, their energies agreed within 0.13 meV per atom in nine of ten, but about one magnetic run in fifty ended in another state."}, "notes": ["The moments are spins alone, and a site's is that within a sphere whose radius is about 0.4 of its atom's shortest bond.", "A label such as Cr1 counts that element's sites, in the structure's order.", "A crystal with this formula and space group has been made, but this one began from another, predicted structure, and needn't have the same arrangement of atoms.", "In our tests on oxides, the gap in r²SCAN with a U missed measured ones by 0.5 eV on average, and was about as often too wide as too narrow."], "caution": "Some of these results are doubtful; see the notes after them.", "values": {"magnetic_order": "antiferromagnetic", "kind_of_order_is_decided_in_this_method": true, "net_moment_μB_per_formula_unit": 0.0, "site_moments_μB": {"Cr1": [2.34, -2.34], "Cr2": [2.34, -2.34], "V1": [0.06, -0.06], "V2": [0.09, -0.09], "V3": [0.1, -0.1], "V4": [0.06, -0.06]}, "list_of_orders": [{"order": "the ground state's order (spins opposed in none of the Cr1–Cr2 pairs at 3.07 Å, none of the Cr2–Cr2 pairs at 4.79 Å, all at 6.66 Å and all of the Cr1–Cr1 pairs at 6.95 Å)", "energy_meV_per_magnetic_atom": -0.5}, {"order": "parallel spins", "energy_meV_per_magnetic_atom": 0}, {"order": "spins opposed in none of the Cr1–Cr2 pairs at 3.07 Å, half of the Cr2–Cr2 pairs at 4.79 Å, half at 6.66 Å and half of the Cr1–Cr1 pairs at 6.95 Å", "energy_meV_per_magnetic_atom": 0.8}, {"order": "spins opposed in all of the Cr1–Cr2 pairs at 3.07 Å, all of the Cr2–Cr2 pairs at 4.79 Å, all at 6.66 Å and none of the Cr1–Cr1 pairs at 6.95 Å", "energy_meV_per_magnetic_atom": 4.5}]}, "structure": {"cell": {"a": 8.318, "b": 9.309, "c": 14.592, "beta": 103.25}, "sites": [["Cr", "4e", 0.0685, 0.0054, 0.244], ["Cr", "4e", 0.4448, 0.4981, 0.7665], ["V", "4e", 0.1096, 0.271, 0.4203], ["V", "4e", 0.2054, 0.2083, 0.656], ["V", "4e", 0.2852, 0.7085, 0.3409], ["V", "4e", 0.4955, 0.7146, 0.579], ["O", "4e", 0.0351, 0.6118, 0.6294], ["O", "4e", 0.0963, 0.1213, 0.3578], ["O", "4e", 0.0938, 0.1111, 0.7136], ["O", "4e", 0.0975, 0.6372, 0.3224], ["O", "4e", 0.0984, 0.2283, 0.5366], ["O", "4e", 0.2463, 0.1201, 0.2076], ["O", "4e", 0.2653, 0.6114, 0.803], ["O", "4e", 0.3048, 0.1498, 0.9239], ["O", "4e", 0.3733, 0.7929, 0.9637], ["O", "4e", 0.3882, 0.1302, 0.6647], ["O", "4e", 0.4204, 0.6111, 0.6513], ["O", "4e", 0.4, 0.6188, 0.2814], ["O", "4e", 0.4804, 0.1184, 0.3803]], "relaxed_in": "r²SCAN+U (U = 1 eV on Cr and 1 eV on V)", "starting_structure": "a calculated one from the Materials Project"}, "ground_state": {"method": "r²SCAN+U", "program": "dft", "energy_above_hull_meV_per_atom": 0}, "notes_on_the_results": {"notes": ["By their coarse meshes of k-points, the list's energies can be several meV off.", "The crystal's relaxation moved far from the starting structure.", "Spins are parallel out to 6.32 Å, and opposed in all of the Cr2–Cr2 pairs at 6.66 Å and in all of the Cr1–Cr1 pairs at 6.95 Å. The spins form alternating (001) layers, 7.1 Å apart.", "This is the lowest state found from 54 collinear starts. The list's distances and energies, per Cr, are from rougher runs with fewer k-points, on the structure relaxed from parallel spins. With the full k-points, and relaxed only where that promised a gain, this state lies 0.5 meV per Cr below parallel spins. Relaxing this order promised next to no gain, so its structure is the one to which the parallel start relaxed. The list leaves out further states, from +1.5 up."]}}